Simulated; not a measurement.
{"formula": "K2MgPt2O6", "space_group": "C2/m", "property": "band gap", "method": {"name": "HSE06, without phonons or spin–orbit coupling, but for the values that name the coupling", "program": "dft", "known_error": "We have no test on such crystals, and in our tests on nine compounds of Pd, Pt or Ir without moments, none an oxide, fluoride or chloride, HSE06 missed the measured gap by 0.3 eV on average, either way."}, "notes": ["If this gap lies between the filled and the empty d levels of Pt, excitations within that shell can absorb light far below it.", "HSE06's band edges were sought on its k-mesh, at points where the ground state's bands lie at or near their edges, and where its own levels pointed to a narrower gap. So a place that symmetry doesn't fix is usually taken from those bands, and is only rough.", "The change that spin–orbit coupling makes to the gap is from HSE06 made self-consistent with it.", "Coordinates of k are in the reciprocal axes of the conventional cell."], "values": {"band_gap_eV": 3.73, "gap_type": "indirect", "valence_top_at": "zone-boundary point k = (0, 1, 0)", "conduction_bottom_at": "near k = (0.7, 0, −0.27)", "least_direct_gap_eV": 3.95, "least_direct_gap_at": "near k = (0.1, 0.99, 0.16)", "band_gap_with_spin_orbit_eV": 3.66, "least_direct_gap_with_spin_orbit_eV": 3.85}, "structure": {"cell": {"a": 5.352, "b": 9.354, "c": 6.301, "beta": 106.42}, "sites": [["K", "4g", 0, 0.1653, 0], ["Mg", "2c", 0, 0, 0.5], ["Pt", "4h", 0, 0.334, 0.5], ["O", "4i", 0.2845, 0, 0.3319], ["O", "8j", 0.2246, 0.1709, 0.6674]], "relaxed_in": "r²SCAN", "starting_structure": "a guess, made by putting other elements into another crystal's structure, and relaxing or resizing it with learned potentials"}, "ground_state": {"method": "r²SCAN", "program": "dft", "energy_above_hull_meV_per_atom": 0, "band_gap_eV": 2.43, "band_gap_with_spin_orbit_eV": 2.32, "magnetic_order": "none"}, "run_times": {"this_property": ["HSE06 single point with band energies, 2 runs (11 atoms): 9 s (3×3×3 k-mesh, bands at 3 k-points) and 19 s (80 k-points, bands at 7 k-points) on 16 vCPUs (AMD EPYC).", "HSE06+SOC single point with band energies (11 atoms, 3×3×3 k-mesh, bands at 3 k-points): 46 s on 16 vCPUs (AMD EPYC).", "Together these used 20 vCPU-minutes."]}}